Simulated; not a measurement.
{"formula": "Zn2(TeO3)Br2", "space_group": "Pccn", "property": "electric field gradients and quadrupole couplings", "method": {"name": "r²SCAN+rVV10", "program": "dft", "known_error": "In our tests on 74 crystals, 83 quadrupole couplings of various elements lay typically 10% from the measured ones, and within 25% four times in five, though small ones can be far off."}, "notes": ["The gradients are for atoms at rest. Vzz is the tensor's principal value of largest size. A coupling is the size of eQVzz/h, for the isotope's tabulated quadrupole moment Q (Stone, IAEA, INDC(NDS)-0833, 2021). A site's number counts its element's sites in the structure's order.", "Spin–orbit coupling is left out, which can move the gradients at and beside Te. In our tests it moved some heavy elements' by next to nothing, and Bi's in Bi₂Se₃ by over half.", "The remaining notes are on the crystal's structure and ground state.", "The gap in r²SCAN+rVV10 is typically 20 to 30% too narrow, by our tests.", "With spin–orbit coupling a gap in r²SCAN+rVV10 is usually too narrow, so it needn't be nearer the real one than the gap without."], "caution": "Some of these results are doubtful; see the notes after them.", "values": {"sites": {"Zn1": {"Vzz_1e21_V_per_m2": -4.26, "asymmetry": 0.9, "isotope": "67Zn", "quadrupole_coupling_size_MHz": 12.6, "highest_NQR_line_MHz": 3.38}, "Zn2": {"Vzz_1e21_V_per_m2": 6.83, "asymmetry": 0.19, "isotope": "67Zn", "quadrupole_coupling_size_MHz": 20.1, "highest_NQR_line_MHz": 6.0}, "Te": {"Vzz_1e21_V_per_m2": -45.9, "asymmetry": 0.1}, "Br1": {"Vzz_1e21_V_per_m2": 20.5, "asymmetry": 0.59, "Vzz_axis": "towards a neighbouring Zn", "isotope": "79Br", "quadrupole_coupling_size_MHz": 153, "highest_NQR_line_MHz": 81.0}, "Br2": {"Vzz_1e21_V_per_m2": -18.9, "asymmetry": 0.55, "Vzz_axis": "at 90° to its shortest bond (to Zn)", "isotope": "79Br", "quadrupole_coupling_size_MHz": 141, "highest_NQR_line_MHz": 74.0}, "O1": {"Vzz_1e21_V_per_m2": 9.21, "asymmetry": 0.77, "isotope": "17O", "quadrupole_coupling_size_MHz": 5.7, "highest_NQR_line_MHz": 1.57}, "O2": {"Vzz_1e21_V_per_m2": 10.1, "asymmetry": 0.82, "isotope": "17O", "quadrupole_coupling_size_MHz": 6.28, "highest_NQR_line_MHz": 1.71}, "O3": {"Vzz_1e21_V_per_m2": 10.5, "asymmetry": 0.74, "isotope": "17O", "quadrupole_coupling_size_MHz": 6.5, "highest_NQR_line_MHz": 1.79}}}, "structure": {"cell": {"a": 10.487, "b": 15.97, "c": 7.647}, "sites": [["Zn", "8e", 0.0089, 0.1078, 0.1591], ["Zn", "8e", 0.2361, 0.0237, 0.3998], ["Te", "8e", 0.0286, 0.0945, 0.7104], ["Br", "8e", 0.0877, 0.2122, 0.3471], ["Br", "8e", 0.2078, 0.6287, 0.4423], ["O", "8e", 0.0575, 0.0108, 0.3065], ["O", "8e", 0.0893, 0.0778, 0.94], ["O", "8e", 0.1895, 0.0535, 0.6447]], "relaxed_in": "r²SCAN+rVV10", "starting_structure": "a measured one from the Crystallography Open Database"}, "ground_state": {"method": "r²SCAN+rVV10", "program": "dft", "energy_above_hull_meV_per_atom": 0, "magnetic_order": "none"}, "notes_on_the_results": {"notes": ["By Löwdin's projections, Br1's p orbital along the axis of Vzz holds 1.77 electrons, and the two across it 1.92 each on average; Br2's p orbital along the axis of Vzz holds 1.95 electrons, and the two across it 1.83 each on average. These counts move charge from anions to cations, so they compare only between sites with like neighbours, and to about 0.03 electron. In our tests an imbalance of under 0.2 electron followed the gradient poorly.", "Where the asymmetry is near 1, Vzz's sign and axis say little.", "The remaining notes are on the crystal's structure and ground state.", "The ground state's band edges weren't searched for again with spin–orbit coupling, so its gap with that may be too wide."]}, "run_times": {"this_property": ["r²SCAN+rVV10 single point with electric field gradients (64 atoms, 36 k-points): 78 s on 16 vCPUs (Intel Xeon).", "r²SCAN+rVV10 single point (64 atoms, 36 k-points): 1.8 min on 16 vCPUs (Intel Xeon).", "Together these used 49 vCPU-minutes."]}}